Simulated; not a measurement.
{"formula": "Mn2VGa", "space_group": "Fm-3m", "property": "magnetic moments under pressure", "method": {"name": "r²SCAN, from cells of slightly less and more volume with the shape and atoms relaxed, at 0 K", "program": "dft", "known_error": "In our tests of r²SCAN on three strongly magnetic metals, the net moment's fall with pressure was within 12% of the measured one in two of them, but three times too small in YFe₂, and in 29 crystals whose d ln m/d ln V was 1 or more, another meta-GGA found no magnetic order in half, and typically differed by a factor of two in the rest."}, "notes": ["r²SCAN can give V, Cr or Mn moments that are too large, or that the real metal lacks, and may then make it far too soft. In one test, on ten metals in which a third or more of the atoms were of those elements and had at least 1 μB, three bulk moduli were 24 to 43% below the measured ones, and the rest within 18%.", "The remaining notes are on the crystal's structure and ground state.", "r²SCAN can give a metal moments that are too large, or that the real one lacks, and can choose the wrong order.", "r²SCAN's large moments on Mn made several metals' volumes over 5% too large in our tests."], "values": {"log_moment_slope_with_log_volume": 1.0, "hydrostatic_bulk_modulus_GPa": 103}, "structure": {"cell": {"a": 6.052}, "sites": [["Mn", "8c", 0.25, 0.25, 0.25], ["V", "4a", 0, 0, 0], ["Ga", "4b", 0.5, 0.5, 0.5]], "relaxed_in": "r²SCAN", "starting_structure": "a calculated one from the Materials Project"}, "ground_state": {"method": "r²SCAN", "program": "dft", "energy_above_hull_meV_per_atom": 0, "magnetic_order": "ferrimagnetic"}, "notes_on_the_results": {"notes": ["With 2% less and more volume (steps of 0.02 in ln V), and the shape and atoms relaxed, in the same magnetic order, the pressure changes by +2.15 and −1.98 GPa, which is a bulk modulus of 103 GPa.", "The integral of the spin density's size, which is 2.38 μB per atom, changes by −2.04% when squeezed and by +1.94% when stretched, so d ln m/d ln V is 1.00. The net moment changes by −0.055 and +0.054 μB per formula unit."]}, "run_times": {"this_property": ["r²SCAN relaxation in a fixed cell, 3 runs (4 atoms, 16×16×16 k-mesh, spin-polarised, 1 step): 15 to 18 s each on 16 vCPUs (AMD EPYC), summing to 50 s."]}}